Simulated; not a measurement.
{"formula": "LaCoGe2", "space_group": "Cmcm", "property": "surface energy and work function", "of": {"face": "(0 1 0)", "termination": "Ge, with La at 1.12 Å beneath it as cut"}, "method": {"name": "r²SCAN on a slab", "program": "dft"}, "notes": ["Those differ slightly, which adds to the error of any difference between the runs, and can by itself fail a check.", "The cut breaks 21.9 La–Ge (3.39 to 3.40 Å) and 11.0 Ge–Ge (2.57 to 2.60 Å) bonds per nm², for the two new faces together.", "The slab is bare and stoichiometric. A learned potential (PET-OMat) chose its cut and starting positions, from which r²SCAN relaxed it."], "caution": "Some of these results are doubtful; see the notes after them.", "values": {"surface_energy_J_per_m2": null, "work_function_eV": null}, "structure": {"cell": {"a": 4.322, "b": 17.033, "c": 4.217}, "sites": [["La", "4c", 0, 0.11, 0.25], ["Co", "4c", 0, 0.3195, 0.25], ["Ge", "4c", 0, 0.4561, 0.25], ["Ge", "4c", 0, 0.7499, 0.25]], "relaxed_in": "r²SCAN", "starting_structure": "a calculated one from the Materials Project", "slab": {"atoms": 32, "thickness_A": 17.0, "surface_cell": {"a": 6.02, "b": 6.05, "gamma": 88.6}}}, "ground_state": {"method": "r²SCAN", "program": "dft", "energy_above_hull_meV_per_atom": 0, "magnetic_order": "antiferromagnetic"}, "notes_on_the_results": {"notes": ["The slab, or the cell that it's set against, may not have kept the crystal's state of spins and orbitals. So its figures are unreliable, and none is given as a value.", "The remaining notes are on the crystal's structure and ground state.", "Only some starts reach its moments, and DFT often gives such a metal moments that the real one lacks, so this one's may not be real.", "In its magnetic order, a distortion strains the crystal by up to 0.3%, which is averaged out in the structure that is given."], "on_the_method": {"known_error": "None applies, since it gives no value."}}, "run_times": {"this_property": ["The learned potential PET-OMat, first guess at the structure, which DFT may not use (16 atoms): 9 s on 4 vCPUs (AMD EPYC).", "The learned potential PET-OMat, screening and relaxations of candidate slabs, 3 runs (at most 96 atoms): from 53 s (1 face) to 4.8 min (12 faces) on 16 vCPUs (AMD EPYC), summing to 6.6 min.", "r²SCAN relaxation in a fixed cell (32 atoms, 24 k-points, spin-polarised, cell with vacuum, 7 steps): 3.8 min on 16 vCPUs (AMD EPYC).", "r²SCAN single point (32 atoms, 54 k-points, spin-polarised, cell with vacuum): 3.9 min on 16 vCPUs (AMD EPYC).", "r²SCAN single point, 2 runs (16 atoms, spin-polarised): 7 s (648 k-points) and 7 s (702 k-points) on one H100 GPU.", "r²SCAN single point, 2 runs (spin-polarised): 87 s (16 atoms, 784 k-points) and 2.1 min (48 atoms, 49 k-points, cell with vacuum) on 16 vCPUs (AMD EPYC).", "r²SCAN relaxation in a fixed cell, 2 runs (spin-polarised, cell with vacuum): 85 s (32 atoms, 36 k-points, 6 steps) and 3.7 min (48 atoms, 25 k-points, 9 steps) on 16 vCPUs (AMD EPYC).", "r²SCAN single point (32 atoms, 81 k-points, spin-polarised, cell with vacuum): 10 min on 16 vCPUs (AMD EPYC).", "Together these used 8.9 vCPU-hours and 13 s of an H100.", "These runs were for 3 cuts of its faces together."]}}